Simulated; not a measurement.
{"formula": "Sc4ZrNi5", "space_group": "P4/mmm", "property": "orbital make-up of the electronic states", "method": {"name": "r²SCAN, with Löwdin's projections of the states", "program": "our DFT code", "known_error": "In our tests on 61 crystals, our DFT code and VASP agreed within 0.05 eV on a centre and 1 point on a share nine times in ten, but another choice of orbitals often changes a share by 10 to 60% of itself, and typically moves a centre by 0.1 eV, or by 0.3 for an early metal's d and 0.7 for a metal's p."}, "notes": ["Our DFT code projects the states on free atoms' orbitals, made orthogonal by Löwdin's method, and our own script averages over energy, so counts and shares are approximate.", "A shell's centre is the mean energy of the middle 80% of its filled states, over all its element's atoms, and its marks are the means around their 10% and 90% points. Its count includes its share of the bonds, so a formally empty shell has one too.", "Energies are from the Fermi level, and states are counted down to −12 eV, or −17 for Sc 3d and Zr 4d. A shell may have gaps between its marks, so its centre is a mean and needn't be a level. Weight in a distant band can pull a mark far out, and the centre too.", "Densities of states are of both spins, and are converged to about 5%, except beside narrow peaks and in dips. Those at the Fermi level are averaged over about 0.1 eV, so beside a steep edge they take in its tail.", "The rest of the states lies in shells that aren't named, such as most elements' outer s, or in no orbital, as between the atoms. Most metals' empty p shells aren't projected on, so their neighbours' counts and shares take in part of that weight.", "The d shell of Sc is wide enough to take in part of the neighbours' states, so its weight in the filled states and at the Fermi level can be too high."], "values": {"filled_shells": {"Sc 3d": {"electrons_per_atom": 1.9, "centre_eV": -2.21, "lower_mark_eV": -3.8, "upper_mark_eV": -0.4}, "Zr 4d": {"electrons_per_atom": 3.2, "centre_eV": -2.76, "lower_mark_eV": -4.4, "upper_mark_eV": -0.6}, "Ni 3d": {"electrons_per_atom": 8.9, "centre_eV": -2.17, "lower_mark_eV": -3.0, "upper_mark_eV": -1.2}}, "states_at_the_fermi_level_per_eV_per_atom": 0.73, "mean_states_per_eV_per_atom_in_ranges_from_the_fermi_level": {"−1.5 to 0 eV": 0.64, "−0.3 to 0 eV": 0.67, "0 to 0.3 eV": 0.82, "0 to 1.5 eV": 0.97}, "shares_at_the_fermi_level_percent": {"Ni 3d": 34, "Sc 3d": 32, "Zr 4d": 12, "the rest": 22}, "states_at_the_fermi_level_per_eV_per_atom_of_its_element": {"Sc 3d": 0.58, "Zr 4d": 0.85, "Ni 3d": 0.49}}, "structure": {"cell": {"a": 3.162, "c": 15.798}, "sites": [["Sc", "2g", 0, 0, 0.2037], ["Sc", "2g", 0, 0, 0.401], ["Zr", "1a", 0, 0, 0], ["Ni", "1d", 0.5, 0.5, 0.5], ["Ni", "2h", 0.5, 0.5, 0.0964], ["Ni", "2h", 0.5, 0.5, 0.3017]], "relaxed_in": "r²SCAN", "starting_structure": "a calculated one from the Alexandria database"}, "ground_state": {"method": "r²SCAN", "program": "our DFT code", "energy_above_hull_meV_per_atom": 28, "magnetic_order": "none"}, "notes_on_the_results": {"notes": ["Within 1.5 eV of the Fermi level the density of states, per eV and atom and averaged over about 0.1 eV, is highest (1.67) at +1.15 eV. It stays above half of that from +0.63 to +1.33 eV. Within 1.5 eV of the Fermi level it is lowest (0.42) at −0.95 eV."]}, "run_times": {"this_property": ["Our DFT code, r²SCAN single point with density of states (10 atoms, 363 k-points, 2,205-point k-mesh for the density of states): 18 s on 16 vCPUs (AMD EPYC)."]}}